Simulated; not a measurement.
{"formula": "AgNiCl2F3", "space_group": "C2/c", "property": "magnetic ground state among collinear orders", "method": {"name": "r²SCAN+U (U = 2.4 eV on Ni)", "program": "dft", "known_error": "On oxides and halides with a U in our tests, it told rightly whether a magnet has a net moment or is an antiferromagnet in 158 of 184, missed measured ordered moments by 0.3 μB on average, and gave an order to 10 of 11 that really have none. Its competing phases and elements may have used any of our builds. Put on one zero, their energies agreed within 0.13 meV per atom in nine of ten, but about one magnetic run in fifty ended in another state."}, "notes": ["The moments are spins alone, and a site's is that within a sphere whose radius is about 0.4 of its atom's shortest bond.", "In our tests on five chlorides and bromides, the gap in r²SCAN with a U was up to 1.5 eV too narrow. We have tested no fluoride, whose gap may be several eV too narrow."], "caution": "Some of these results are doubtful; see the notes after them.", "structure": {"cell": {"a": 8.414, "b": 7.554, "c": 7.619, "beta": 103.27}, "sites": [["Ag", "4a", 0, 0, 0], ["Ni", "4b", 0, 0.5, 0], ["Cl", "8f", 0.2135, 0.0676, 0.3656], ["F", "4e", 0, 0.4463, 0.25], ["F", "8f", 0.0457, 0.2505, 0.9548]], "relaxed_in": "r²SCAN+U (U = 2.4 eV on Ni)", "starting_structure": "a calculated one, made by putting other elements into a structure from the Materials Project or the Crystallography Open Database and relaxing it with the learned potential PET-OMat"}, "values": {"magnetic_order": "antiferromagnetic", "kind_of_order_is_decided_in_this_method": true, "net_moment_μB_per_formula_unit": 0.0, "site_moments_μB": {"Ni": [1.67, -1.67]}, "list_of_orders": [{"order": "the ground state's order (spins opposed in all of the Ni–Ni pairs at 3.81 Å and all at 5.65 Å)", "energy_meV_per_magnetic_atom": -11.7}, {"order": "spins opposed in half of the Ni–Ni pairs at 3.81 Å and all at 5.65 Å", "energy_meV_per_magnetic_atom": -9.4}, {"order": "spins opposed in all of the Ni–Ni pairs at 3.81 Å and none at 5.65 Å", "energy_meV_per_magnetic_atom": -9.4}, {"order": "spins opposed in none of the Ni–Ni pairs at 3.81 Å and all at 5.65 Å", "energy_meV_per_magnetic_atom": -7.6}, {"order": "parallel spins", "energy_meV_per_magnetic_atom": 0}]}, "ground_state": {"method": "r²SCAN+U", "program": "dft", "energy_above_hull_meV_per_atom": 153}, "notes_on_the_results": {"notes": ["By their coarse meshes of k-points, the list's energies can be several meV off.", "Spins are opposed in all of the Ni–Ni pairs at 3.81 Å. The spins form alternating (1 0 −1) layers, 3.1 Å apart. The pairs that F bridges at over 140° are Ni–F–Ni at 3.81 Å (156°), all opposed.", "This is the lowest state found from eight collinear starts. The list's distances and energies, per Ni, are from rougher runs with fewer k-points, on the structure relaxed from parallel spins. With the full k-points, and relaxed only where that promised a gain, this state lies 11.7 meV per Ni below parallel spins. Relaxing this order promised next to no gain, so its structure is the one to which the parallel start relaxed. The list leaves out further states, from −6.0 up.", "The electrons with a U may settle in several states, and this is the lowest that a search found in this cell."]}}